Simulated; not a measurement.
{"formula": "C4H5N9Zn", "space_group": "P2_1/c", "property": "effective masses", "method": {"name": "r²SCAN+rVV10 without spin–orbit coupling or phonons, as the bare bands' conductivity masses, averaged over each edge's carriers at 300 K", "program": "The DFT code and BoltzTraP2 26.3.1"}, "notes": ["The layers lie in the bc plane.", "A carrier's mass is the harmonic mean over directions.", "The distance to the next band is the least at one k-point, among the states within 0.1 eV of the edge.", "A density-of-states mass gives the effective density of states at 300 K, and can lie under the conductivity mass where a band isn't parabolic.", "Values are capped at 50 mₑ. A heavier mass is only rough, and the interpolation's noise can make it far too light.", "Coordinates of k are in the reciprocal axes of the conventional cell.", "The remaining notes are on the crystal's structure and ground state.", "The gap in r²SCAN+rVV10 is typically 20 to 30% too narrow, by our tests."], "caution": "Some of these results are doubtful; see the notes after them.", "values": {"electron_mass_mₑ": 6.6, "electron_masses_by_direction_mₑ": {"along b": 5.6, "at 3° from a": 6.6, "at 3° from the normal to the ab plane": 8.0}, "electron_mass_within_layers_mₑ": 6.4, "electron_density_of_states_mass_mₑ": 4.8, "effective_density_of_conduction_states_at_300_K_per_cm3": 2.7e+20, "conduction_bottom_at": "Γ", "distance_to_the_next_conduction_band_eV": 0.0, "hole_mass_mₑ": 12, "hole_masses_by_direction_mₑ": {"along b": 6.0, "at 11° from the normal to the ab plane": 13, "at 11° from a": "over 50"}, "hole_mass_within_layers_mₑ": 9.7, "hole_density_of_states_mass_mₑ": 9.0, "effective_density_of_valence_states_at_300_K_per_cm3": 6.8e+20, "valence_top_at": "zone-boundary point k = (0.5, 0, 0)", "distance_to_the_next_valence_band_eV": 0.0}, "structure": {"cell": {"a": 7.669, "b": 13.681, "c": 10.192, "beta": 129.6}, "sites": [["Zn", "4e", 0.0185, 0.1363, 0.4586], ["C", "4e", 0.016, 0.7462, 0.7954], ["C", "4e", 0.2111, 0.6958, 0.8259], ["C", "4e", 0.4375, 0.571, 0.3167], ["C", "4e", 0.4578, 0.6633, 0.4025], ["N", "4e", 0.0784, 0.2287, 0.634], ["N", "4e", 0.0969, 0.1818, 0.3172], ["N", "4e", 0.246, 0.5472, 0.1635], ["N", "4e", 0.2548, 0.2085, 0.2075], ["N", "4e", 0.2819, 0.0418, 0.6305], ["N", "4e", 0.2647, 0.1548, 0.316], ["N", "4e", 0.3088, 0.7383, 0.2748], ["N", "4e", 0.4104, 0.5002, 0.6224], ["N", "4e", 0.4871, 0.0699, 0.7587], ["H", "4e", 0.1506, 0.6304, 0.7458], ["H", "4e", 0.3324, 0.671, 0.9583], ["H", "4e", 0.3954, 0.721, 0.7493], ["H", "4e", 0.3651, 0.1854, 0.0093], ["H", "4e", 0.4034, 0.6481, 0.477]], "relaxed_in": "r²SCAN+rVV10", "starting_structure": "a measured one from the Crystallography Open Database"}, "ground_state": {"method": "r²SCAN+rVV10", "program": "dft", "energy_above_hull_meV_per_atom": 242, "magnetic_order": "none"}, "notes_on_the_results": {"notes": ["Holes, whose edge lies at the zone-boundary point k = (0.5, 0, 0): 5.97 mₑ along b, 13.0 at 11° from the normal to the ab plane and 67 at 11° from a, with a harmonic mean of 11.6. Within the layers the mass runs from 5.97 mₑ along b to 25.4 along c, with a harmonic mean of 9.67. Their density-of-states mass, with all bands and valleys, is 9.02 mₑ. At the edge's own wavevector, the next band lies 0.04 eV lower. Among the states within 0.1 eV of the edge, that vertical distance falls to zero.", "The remaining notes are on the crystal's structure and ground state.", "Its volume ends 7% smaller than in the measured structure from which it began. The calculation leaves out thermal and zero-point expansion."], "on_the_method": {"known_error": "We have no test on bands as narrow as its electrons' and holes', whose masses depend strongly on the functional, and whose real carriers often hop as small polarons."}}, "run_times": {"this_property": ["r²SCAN+rVV10 single point with band energies, 5 runs (76 atoms, 12 k-points): from 19 s (bands at 26 k-points) to 1.8 min (bands at 320 k-points) on 16 vCPUs (AMD EPYC), summing to 5.5 min.", "BoltzTraP2, band interpolation and Boltzmann transport (76 atoms, 11 bands, 235 irreducible k-points): 3 s on 4 vCPUs (AMD EPYC).", "Together these used 88 vCPU-minutes."]}}